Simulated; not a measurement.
{"formula": "CsRb3Se2", "space_group": "Pmc2_1", "property": "orbital make-up of the electronic states", "method": {"name": "r²SCAN+rVV10, with Löwdin's projections of the states", "program": "our DFT code", "known_error": "In our tests on 61 crystals, our DFT code and VASP agreed within 0.05 eV on a centre and 1 point on a share nine times in ten, but another choice of orbitals often changes a share by 10 to 60% of itself, and typically moves a centre by 0.1 eV, or by 0.3 for an early metal's d and 0.7 for a metal's p."}, "notes": ["Our DFT code projects the states on free atoms' orbitals, made orthogonal by Löwdin's method, and our own script averages over energy, so counts and shares are approximate.", "A shell's centre is the mean energy of the middle 80% of its filled states, over all its element's atoms, and its marks are the means around their 10% and 90% points. Its count includes its share of the bonds, so a formally empty shell has one too.", "Energies are from the valence-band top, and states are counted down to −17 eV. A shell may have gaps between its marks, so its centre is a mean and needn't be a level. Weight in a distant band can pull a mark far out, and the centre too.", "The shares of the highest filled and the lowest empty state are means over any states that are degenerate with them. Those within 0.3 eV can differ, since a flatter band nearby can outweigh that state.", "The empty d shell of Cs isn't projected on, so the other atoms' shares take in part of that weight.", "These states are calculated without spin–orbit coupling, which would split Cs 5p, Rb 4p and Se 4p.", "The remaining notes are on the crystal's structure and ground state.", "The gap in r²SCAN+rVV10 is typically 20 to 30% too narrow, by our tests."], "caution": "Some of these results are doubtful; see the notes after them.", "structure": {"cell": {"a": 5.334, "b": 10.258, "c": 8.539}, "sites": [["Cs", "2a", 0, 0.0663, 0], ["Rb", "2a", 0, 0.3259, 0.375], ["Rb", "2b", 0.5, 0.1758, 0.6795], ["Rb", "2b", 0.5, 0.4289, 0.0497], ["Se", "2a", 0, 0.362, 0.7722], ["Se", "2b", 0.5, 0.1443, 0.2797]], "relaxed_in": "r²SCAN+rVV10", "starting_structure": "a calculated one from the Alexandria database"}, "values": {"filled_shells": {"Cs 5p": {"electrons_per_atom": 5.9, "centre_eV": -8.44, "lower_mark_eV": -8.6, "upper_mark_eV": -8.3}, "Rb 4p": {"electrons_per_atom": 6.0, "centre_eV": -10.95, "lower_mark_eV": -11.4, "upper_mark_eV": -10.4}, "Se 4p": {"electrons_per_atom": 5.4, "centre_eV": -0.38, "lower_mark_eV": -0.8, "upper_mark_eV": -0.2}}, "shares_within_0.3_eV_of_the_valence_band_top_percent": {"Se 4p": 94, "the rest": 6}, "shares_within_0.3_eV_of_the_conduction_band_bottom_percent": {"Se 4p": 4, "the rest": 96}, "shares_of_the_highest_filled_state_percent": {"Se 4p": 96, "the rest": 4}, "shares_of_the_lowest_empty_state_percent": {"the rest": 100}}, "ground_state": {"method": "r²SCAN+rVV10", "program": "our DFT code", "energy_above_hull_meV_per_atom": 2, "magnetic_order": "none"}, "notes_on_the_results": {"notes": ["The highest energy at which Cs 5p holds most of the states is −8.28 eV, and the next band begins 7.35 eV above that. The highest energy at which Rb 4p holds most of the states is −10.63 eV, and the next band begins 0.10 eV above that.", "The rest of the states lies in shells that aren't named, such as most elements' outer s, or in no orbital, as between the atoms. At the conduction-band bottom it is so large that the named shells are a poor description. Most metals' empty p shells aren't projected on, so their neighbours' counts and shares take in part of that weight."]}, "run_times": {"this_property": ["Our DFT code, r²SCAN+rVV10 single point with density of states (12 atoms, 45 k-points, 462-point k-mesh for the density of states): 90 s on 16 vCPUs (Intel Xeon)."]}}